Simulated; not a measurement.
{"formula": "CsAg2CrCl8", "space_group": "P-1", "property": "band gap", "method": {"name": "HSE06, without phonons or spin–orbit coupling", "program": "dft", "known_error": "In our tests on 44 magnetic insulators of 3d metals, HSE06 missed the measured gap, mostly an edge of absorption, by 0.7 eV on average, and was usually too wide."}, "notes": ["Whether the gap is direct is judged in the zone of the magnetic cell, which is twice as large as the crystal's primitive cell and folds its bands.", "HSE06 can hold up moments and open a false gap in a compound that is really a metal, as many with one d electron or a mixed valence are.", "The remaining notes are on the crystal's structure and ground state.", "r²SCAN+U+rVV10 can choose the wrong magnetic order, or give one to a crystal that really has none."], "values": {"band_gap_eV": 1.43, "gap_type": "indirect, but nearly direct", "least_direct_gap_eV": 1.45, "sizes_of_the_largest_moments_within_atomic_spheres_μB": {"Cr": 2.77, "Ag": 0.41, "Cl": 0.22}}, "structure": {"cell": {"a": 6.281, "b": 6.529, "c": 8.117, "alpha": 75.84, "beta": 83.5, "gamma": 90.8}, "sites": [["Cs", "1a", 0, 0, 0], ["Ag", "2i", 0.4203, 0.496, 0.2179], ["Cr", "1g", 0, 0.5, 0.5], ["Cl", "2i", 0.1111, 0.5207, 0.7632], ["Cl", "2i", 0.25, 0.2386, 0.4766], ["Cl", "2i", 0.2678, 0.7612, 0.3583], ["Cl", "2i", 0.4912, 0.2297, 0.0541]], "relaxed_in": "r²SCAN+U+rVV10 (U = 1 eV on Cr)", "starting_structure": "a calculated one from the Alexandria database"}, "ground_state": {"method": "r²SCAN+U+rVV10", "program": "dft", "energy_above_hull_meV_per_atom": 58, "band_gap_eV": 0.46, "magnetic_order": "antiferromagnetic"}, "run_times": {"this_property": ["HSE06 single point with band energies (24 atoms, 18 k-points, bands at 9 k-points, spin-polarised): 1.9 min on 32 vCPUs (Intel Xeon)."]}}